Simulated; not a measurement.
{"formula": "TiTa3B8", "space_group": "P6/mmm", "property": "relaxed structure and formation energy", "method": {"name": "r²SCAN", "program": "dft", "known_error": "On alloys and other crystals with few anions or none in our tests, it missed measured formation enthalpies by 0.05 eV per atom and volumes by 1.5% on average. Its competing phases and elements may have used any of our builds. Put on one zero, their energies agreed within 0.13 meV per atom in nine of ten, but about one magnetic run in fifty ended in another state."}, "notes": ["A learned potential took the relaxation's first steps, and DFT finished it. No distortion of lower symmetry was looked for, except any that an order of spins or orbitals brings, so the crystal may be unstable against one.", "The values with spin–orbit coupling rest on a further run, with no atom moved. All the others leave it out.", "The hull is built from a list of measured and predicted phases of these elements, in the same method. Most of those were relaxed by a learned potential and then loosely by DFT, which in a few left the potential's cell as it was.", "In our tests the cohesive energies of 22 transition metals missed by 0.4 eV per atom on average, and a compound carries its elements' errors in proportion.", "The states at the Fermi level are averaged over about 0.1 eV.", "A label such as Ta1 counts that element's sites, in the structure's order.", "The formation energy is relative to ω-Ti (lower in r²SCAN than its usual form), bcc Ta and α-rhombohedral B.", "Our list of phases has no other structure of this formula, so none was compared."], "values": {"formation_energy_eV_per_atom": -0.804, "energy_above_hull_meV_per_atom": 39, "cohesive_energy_eV_per_atom": 7.31, "band_gap_eV": 0.0, "states_at_fermi_level_per_eV_per_atom": 0.25, "unenhanced_sommerfeld_coefficient_mJ_per_K2_per_mol_of_atoms": 0.6, "density_g_per_cm3": 10.46, "volume_Å3_per_atom": 8.96, "magnetic_order": "none", "formation_energy_with_spin_orbit_eV_per_atom": -0.8, "band_gap_with_spin_orbit_eV": 0.0, "states_at_fermi_level_with_spin_orbit_per_eV_per_atom": 0.26, "dimensions_of_bonding": 3, "is_polar": false, "nearest_neighbours_Å": {"B–B": 1.78, "Ti–B": 2.38, "Ta–B": 2.42}, "neighbours": {"Ti": "12 B at 2.38 Å, 6 Ti at 3.08 Å and 2 Ta at 3.26 Å", "Ta1": "12 B at 2.43 Å and 8 Ta (6 at 3.08 and 2 at 3.30 Å)", "Ta2": "12 B (6 at 2.42 and 6 at 2.45 Å), 7 Ta (6 at 3.08 and 1 at 3.30 Å) and 1 Ti at 3.26 Å", "B1": "3 B at 1.78 Å, 3 Ti at 2.38 Å and 3 Ta at 2.45 Å", "B2": "3 B at 1.78 Å and 6 Ta (3 at 2.42 and 3 at 2.43 Å)"}, "lowest_mixture_of_other_formulas": [{"formula": "Ta5B12", "space_group": "R-3m", "share_of_atoms": 0.443, "formation_energy_eV_per_atom": -0.711, "structure_is_from": "our own calculations"}, {"formula": "Ti2TaB6", "space_group": "P6/mmm", "share_of_atoms": 0.375, "formation_energy_eV_per_atom": -1.007, "structure_is_from": "Alexandria"}, {"formula": "Ta3B4", "space_group": "Immm", "share_of_atoms": 0.182, "formation_energy_eV_per_atom": -0.827, "structure_is_from": "the Materials Project"}], "energy_above_that_mixture_meV_per_atom": 39}, "structure": {"cell": {"a": 3.078, "c": 13.107}, "sites": [["Ti", "1a", 0, 0, 0], ["Ta", "1b", 0, 0, 0.5], ["Ta", "2e", 0, 0, 0.2486], ["B", "4h", "1/3", "2/3", 0.1203], ["B", "4h", "1/3", "2/3", 0.3736]], "relaxed_in": "r²SCAN", "before_relaxation": {"source": "a calculated one, made by putting other elements into a structure from the Materials Project or the Crystallography Open Database and relaxing it with the learned potential PET-OMat", "space_group": "P6/mmm", "cell": {"a": 3.089, "c": 13.142}, "sites": [["Ti", "1a", 0, 0, 0], ["Ta", "1b", 0, 0, 0.5], ["Ta", "2e", 0, 0, 0.2479], ["B", "4h", "1/3", "2/3", 0.1201], ["B", "4h", "1/3", "2/3", 0.3736]]}}, "notes_on_the_results": {"notes": ["No lower state came from starting with parallel or opposed spins."]}, "run_times": {"relaxation_and_ground_state": ["r²SCAN single point, 7 runs (12 atoms): from 3 s (432 k-points, light settings) to 9 s (432 k-points, spin-polarised, light settings) on 4 vCPUs, summing to 40 s.", "r²SCAN single point, 3 runs (24 atoms, spin-polarised, light settings): from 8 s (216 k-points) to 18 s (288 k-points) on 16 vCPUs, summing to 34 s.", "r²SCAN relaxation, 2 runs (12 atoms): 8 s (432 k-points, 6 steps) and 21 s (1,024 k-points, 5 steps) on 4 vCPUs.", "r²SCAN single point with band energies (12 atoms, 507 k-points, bands at 164 k-points): 19 s on 4 vCPUs (Intel Xeon).", "r²SCAN single point with density of states (12 atoms, 300 k-points, 2,400-point k-mesh for the density of states): 15 s on 4 vCPUs (Intel Xeon).", "r²SCAN+SOC single point with density of states (12 atoms, 300 k-points, 2,400-point k-mesh for the density of states): 23 s on 16 vCPUs (AMD EPYC).", "Together these used 22 vCPU-minutes."]}}